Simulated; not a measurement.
{"formula": "Ni4GaGe", "space_group": "Pmc2_1", "property": "relaxed structure and formation energy", "method": {"name": "r²SCAN", "program": "dft", "known_error": "On alloys and other crystals with few anions or none in our tests, it missed measured formation enthalpies by 0.05 eV per atom and volumes by 1.5% on average. Its competing phases and elements may have used any of our builds. Put on one zero, their energies agreed within 0.13 meV per atom in nine of ten, but about one magnetic run in fifty ended in another state."}, "notes": ["A learned potential took the relaxation's first steps, and DFT finished it. No distortion of lower symmetry was looked for, except any that an order of spins or orbitals brings, so the crystal may be unstable against one.", "The hull is built from a list of measured and predicted phases of these elements, in the same method. Most of those were relaxed by a learned potential and then loosely by DFT, which in a few left the potential's cell as it was.", "In our tests the cohesive energies of 22 transition metals missed by 0.4 eV per atom on average, and a compound carries its elements' errors in proportion.", "The states at the Fermi level are averaged over about 0.1 eV.", "A label such as Ni1 counts that element's sites, in the structure's order.", "The formation energy is relative to ferromagnetic fcc Ni, α-Ga and diamond Ge.", "Our list of phases has no other structure of this formula, so none was compared."], "structure": {"cell": {"a": 3.773, "b": 7.267, "c": 5.007}, "sites": [["Ni", "2a", 0, 0.0342, 0], ["Ni", "2a", 0, 0.3108, 0.3845], ["Ni", "2b", 0.5, 0.1814, 0.7155], ["Ni", "2b", 0.5, 0.4713, 0.1135], ["Ga", "2a", 0, 0.3609, 0.8559], ["Ge", "2b", 0.5, 0.1454, 0.245]], "relaxed_in": "r²SCAN", "before_relaxation": {"source": "a calculated one, made by putting other elements into a structure from the Materials Project or the Crystallography Open Database and relaxing it with the learned potential PET-OMat", "space_group": "Pmc2_1", "cell": {"a": 3.815, "b": 7.364, "c": 5.045}, "sites": [["Ni", "2a", 0, 0.0324, 0], ["Ni", "2a", 0, 0.311, 0.3823], ["Ni", "2b", 0.5, 0.1805, 0.7151], ["Ni", "2b", 0.5, 0.4729, 0.1106], ["Ga", "2a", 0, 0.3604, 0.8559], ["Ge", "2b", 0.5, 0.1465, 0.241]]}}, "values": {"formation_energy_eV_per_atom": -0.304, "energy_above_hull_meV_per_atom": 0, "cohesive_energy_eV_per_atom": 4.53, "band_gap_eV": 0.0, "states_at_fermi_level_per_eV_per_atom": 0.36, "unenhanced_sommerfeld_coefficient_mJ_per_K2_per_mol_of_atoms": 0.86, "density_g_per_cm3": 9.12, "volume_Å3_per_atom": 11.44, "magnetic_order": "none", "dimensions_of_bonding": 3, "is_polar": true, "nearest_neighbours_Å": {"Ni–Ge": 2.34, "Ni–Ga": 2.39}, "neighbours": {"Ni1": "4 Ge (2 at 2.39 and 2 at 2.63 Å), 1 Ga at 2.48 Å and 8 Ni at 2.55 to 2.78 Å", "Ni2": "2 Ge at 2.34 Å, 3 Ga (2 at 2.39 and 1 at 2.67 Å) and 8 Ni at 2.57 to 2.78 Å", "Ni3": "3 Ge (1 at 2.37, 1 at 2.38 and 1 at 2.66 Å), 2 Ga at 2.40 Å and 8 Ni at 2.57 to 2.90 Å", "Ni4": "4 Ga (2 at 2.42 and 2 at 2.55 Å), 1 Ge at 2.46 Å and 8 Ni at 2.54 to 2.90 Å", "Ga": "10 Ni at 2.39 to 2.67 Å", "Ge": "10 Ni at 2.34 to 2.66 Å"}, "shortest_distances_of_other_pairs_Å": {"Ga–Ge": 3.13, "Ga–Ga": 3.22, "Ge–Ge": 3.28}, "lowest_mixture_of_other_formulas": [{"formula": "Ni3Ge", "space_group": "Pm-3m", "share_of_atoms": 0.444, "formation_energy_eV_per_atom": -0.244, "structure_is_from": "the Materials Project"}, {"formula": "Ni13Ga9", "space_group": "C2/m", "share_of_atoms": 0.407, "formation_energy_eV_per_atom": -0.376, "structure_is_from": "the Materials Project"}, {"formula": "Ni5Ge3", "space_group": "C2/c", "share_of_atoms": 0.148, "formation_energy_eV_per_atom": -0.27, "structure_is_from": "the Materials Project"}], "energy_above_that_mixture_meV_per_atom": -3}, "notes_on_the_results": {"notes": ["The relaxed crystal is itself among the listed phases, one built by analogy with a form of Ni₄AlGe.", "No lower state came from starting with parallel spins."]}, "run_times": {"relaxation_and_ground_state": ["The learned potential PET-OMat, first guess at the structure, which DFT may not use (12 atoms): 9 s on 4 vCPUs (AMD EPYC).", "r²SCAN single point, 5 runs (12 atoms): from 18 s (240 k-points, light settings) to 28 s (240 k-points, spin-polarised, light settings) on 4 vCPUs (AMD EPYC), summing to 1.9 min.", "r²SCAN relaxation (12 atoms, 280 k-points, 5 steps): 15 s on 16 vCPUs (AMD EPYC).", "r²SCAN single point with band energies (12 atoms, 320 k-points, bands at 294 k-points): 22 s on 16 vCPUs (AMD EPYC).", "Together these used 18 vCPU-minutes."]}}